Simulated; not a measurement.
{"series": "Ions by the loss of L from CoCp(CO)L (L neutral), in the gas", "what_changes": "the ligand L", "about": "These values are gathered from the members' own records, and the series may have further members that aren't given here. A pair of members is compared in the methods that have both. The methods disagree on it if two put it in opposite orders, each by more than any stated margin, and it's otherwise too close to tell if one is within that margin. Signs are counted likewise. A percentage is null where the mean size is within the margin. Agreement between methods doesn't show that they're right.", "quantities": [{"quantity": "the threshold at 0 K of dissociative ionisation, in eV", "methods_and_checks": ["A threshold is the least energy that an electron has to bring for the parts at rest, with no barrier or resonance calculated, and a negative one means that the step gives out energy. Single points in PySCF, in a triple-zeta basis with diffuse functions (quadruple zeta for CCSD(T)), on ωB97X-D3(BJ) structures, with a shared spin–orbit shift and, unless the value is vertical, zero-point energy. A member may never have been made. Each ion has the lowest form that any start reached. Other isomers weren't searched for, and may lie lower. The check that follows covers only the members that are marked as within it. On 16 measured thresholds of dissociative ionisation (of halomethanes, three hydrides and three carbonyls), ωB97M-V is off by a mean of 0.25 eV (2.1%), which passes the limit of 3% that was set beforehand, as do its trends."], "members": [{"member": "e⁻ + CoCp(C2Me2)(CO) → CoCp(CO)⁺ + MeC≡CMe + 2 e⁻ (L = C2Me2, 2-butyne)", "note": "The methods disagree on the spin of CoCp(CO)⁺: the doublet is lower in r²SCAN-D4, by up to 0.11 eV. The relaxed CoCp(CO)⁺ is taken as the quartet in every method. The double hybrid lies 0.72 eV outside the other functionals' range for this value. Either side may be wrong, as where one determinant describes a species badly.", "ωB97M-V": 7.91, "PBE0-D3(BJ)": 8.07, "r²SCAN-D4": 8.89, "B2GP-PLYP-D3(BJ)": 9.6}, {"member": "e⁻ + CoCp(CO)(N2) → CoCp(CO)⁺ + N2 + 2 e⁻ (L = N2, dinitrogen)", "note": "The methods disagree on the spin of CoCp(CO)⁺: the doublet is lower in r²SCAN-D4, by up to 0.11 eV. The relaxed CoCp(CO)⁺ is taken as the quartet in every method. The triplet of CoCp(CO)(N2) lies too close to its singlet to be sure of its spin.", "ωB97M-V": 7.26, "PBE0-D3(BJ)": 7.5, "r²SCAN-D4": 8.34, "B2GP-PLYP-D3(BJ)": 8.84}, {"member": "e⁻ + CoCp(CO)(CNMe) → CoCp(CO)⁺ + CNMe + 2 e⁻ (L = CNMe, methyl isocyanide)", "note": "The methods disagree on the spin of CoCp(CO)⁺: the doublet is lower in r²SCAN-D4, by up to 0.11 eV. The relaxed CoCp(CO)⁺ is taken as the quartet in every method. The double hybrid lies 0.78 eV outside the other functionals' range for this value. Either side may be wrong, as where one determinant describes a species badly.", "ωB97M-V": 8.34, "PBE0-D3(BJ)": 8.62, "r²SCAN-D4": 9.46, "B2GP-PLYP-D3(BJ)": 10.24}, {"member": "e⁻ + CoCp(CO)(PH3) → CoCp(CO)⁺ + PH3 + 2 e⁻ (L = PH3, phosphine)", "note": "The methods disagree on the spin of CoCp(CO)⁺: the doublet is lower in r²SCAN-D4, by up to 0.11 eV. The relaxed CoCp(CO)⁺ is taken as the quartet in every method. The double hybrid lies 0.95 eV outside the other functionals' range for this value. Either side may be wrong, as where one determinant describes a species badly.", "ωB97M-V": 7.9, "PBE0-D3(BJ)": 8.09, "r²SCAN-D4": 8.87, "B2GP-PLYP-D3(BJ)": 9.82}, {"member": "e⁻ + CoCp(CO)(NH3) → CoCp(CO)⁺ + NH3 + 2 e⁻ (L = NH3, ammine)", "note": "The methods disagree on the spin of CoCp(CO)(NH3): the singlet is lower in r²SCAN-D4 and B2GP-PLYP-D3(BJ), by up to 1.28 eV. The relaxed CoCp(CO)(NH3) is taken as the triplet in every method. The methods disagree on the spin of CoCp(CO)⁺: the doublet is lower in r²SCAN-D4, by up to 0.11 eV. The relaxed CoCp(CO)⁺ is taken as the quartet in every method. Its own record has more doubts.", "ωB97M-V": 7.73, "PBE0-D3(BJ)": 7.79, "r²SCAN-D4": 8.11, "B2GP-PLYP-D3(BJ)": 7.59}, {"member": "e⁻ + CoCp(CO)(NMe3) → CoCp(CO)⁺ + NMe3 + 2 e⁻ (L = NMe3, trimethylamine)", "note": "The methods disagree on the spin of CoCp(CO)(NMe3): the singlet is lower in r²SCAN-D4 and B2GP-PLYP-D3(BJ), by up to 1.24 eV. The relaxed CoCp(CO)(NMe3) is taken as the triplet in every method. The methods disagree on the spin of CoCp(CO)⁺: the doublet is lower in r²SCAN-D4, by up to 0.11 eV. The relaxed CoCp(CO)⁺ is taken as the quartet in every method. Its own record has more doubts.", "ωB97M-V": 7.85, "PBE0-D3(BJ)": 7.87, "r²SCAN-D4": 8.22, "B2GP-PLYP-D3(BJ)": 7.73}, {"member": "e⁻ + CoCp(CO)(py) → CoCp(CO)⁺ + pyridine + 2 e⁻ (L = py, pyridine)", "note": "The methods disagree on the spin of CoCp(CO)(py): the singlet is lower in r²SCAN-D4 and B2GP-PLYP-D3(BJ), by up to 1.44 eV. The relaxed CoCp(CO)(py) is taken as the triplet in every method. The methods disagree on the spin of CoCp(CO)⁺: the doublet is lower in r²SCAN-D4, by up to 0.11 eV. The relaxed CoCp(CO)⁺ is taken as the quartet in every method. Its own record has more doubts.", "ωB97M-V": 7.84, "PBE0-D3(BJ)": 7.89, "r²SCAN-D4": 8.24, "B2GP-PLYP-D3(BJ)": 7.7}, {"member": "e⁻ + CoCp(CO)(NCMe) → CoCp(CO)⁺ + MeCN + 2 e⁻ (L = NCMe, acetonitrile)", "note": "The methods disagree on the spin of CoCp(CO)⁺: the doublet is lower in r²SCAN-D4, by up to 0.11 eV. The relaxed CoCp(CO)⁺ is taken as the quartet in every method. The triplet of CoCp(CO)(NCMe) lies too close to its singlet to be sure of its spin.", "ωB97M-V": 7.56, "PBE0-D3(BJ)": 7.72, "r²SCAN-D4": 8.47, "B2GP-PLYP-D3(BJ)": 9.01}, {"member": "e⁻ + CoCp(CO)(OH2) → CoCp(CO)⁺ + H2O + 2 e⁻ (L = OH2, aqua)", "note": "The methods disagree on the spin of CoCp(CO)(OH2): the singlet is lower in B2GP-PLYP-D3(BJ), by up to 0.37 eV. The relaxed CoCp(CO)(OH2) is taken as the triplet in every method. The methods disagree on the spin of CoCp(CO)⁺: the doublet is lower in r²SCAN-D4, by up to 0.11 eV. The relaxed CoCp(CO)⁺ is taken as the quartet in every method. Its own record has more doubts.", "ωB97M-V": 7.5, "PBE0-D3(BJ)": 7.54, "r²SCAN-D4": 7.88, "B2GP-PLYP-D3(BJ)": 7.43}, {"member": "e⁻ + CoCp(CO)(thf) → CoCp(CO)⁺ + THF + 2 e⁻ (L = thf, tetrahydrofuran)", "note": "The methods disagree on the spin of CoCp(CO)(thf): the singlet is lower in B2GP-PLYP-D3(BJ), by up to 0.58 eV. The relaxed CoCp(CO)(thf) is taken as the triplet in every method. The methods disagree on the spin of CoCp(CO)⁺: the doublet is lower in r²SCAN-D4, by up to 0.11 eV. The relaxed CoCp(CO)⁺ is taken as the quartet in every method. Its own record has more doubts.", "ωB97M-V": 7.69, "PBE0-D3(BJ)": 7.71, "r²SCAN-D4": 8.05, "B2GP-PLYP-D3(BJ)": 7.56}, {"member": "e⁻ + CoCp(CO)(SMe2) → CoCp(CO)⁺ + Me2S + 2 e⁻ (L = SMe2, dimethyl sulfide)", "note": "The methods disagree on the spin of CoCp(CO)⁺: the doublet is lower in r²SCAN-D4, by up to 0.11 eV. The relaxed CoCp(CO)⁺ is taken as the quartet in every method. The double hybrid lies 0.71 eV outside the other functionals' range for this value. Either side may be wrong, as where one determinant describes a species badly. Its own record has more doubts.", "ωB97M-V": 7.78, "PBE0-D3(BJ)": 7.92, "r²SCAN-D4": 8.7, "B2GP-PLYP-D3(BJ)": 9.4}], "agreement": {"margin": 0.05, "all methods": {"on_each_member's_sign": {"agree": 11, "disagree": 0}, "on_each_pair's_order": {"agree": 39, "disagree": 11, "too_close_to_tell": 5}}, "PBE0-D3(BJ) against ωB97M-V": {"on_each_member's_sign": {"agree": 11, "disagree": 0}, "on_each_pair's_order": {"agree": 46, "disagree": 0, "too_close_to_tell": 9}, "mean_difference": 0.124, "mean_absolute_difference_as_percent_of_the_mean_size": 1.6, "mean_absolute_difference_in_changes_between_members_as_percent_of_their_mean_size": 34.7}, "r²SCAN-D4 against ωB97M-V": {"on_each_member's_sign": {"agree": 11, "disagree": 0}, "on_each_pair's_order": {"agree": 39, "disagree": 11, "too_close_to_tell": 5}, "mean_difference": 0.715, "mean_absolute_difference_as_percent_of_the_mean_size": 9.2, "mean_absolute_difference_in_changes_between_members_as_percent_of_their_mean_size": 119.4}, "B2GP-PLYP-D3(BJ) against ωB97M-V": {"on_each_member's_sign": {"agree": 11, "disagree": 0}, "on_each_pair's_order": {"agree": 39, "disagree": 11, "too_close_to_tell": 5}, "mean_difference": 0.869, "mean_absolute_difference_as_percent_of_the_mean_size": 12.6, "mean_absolute_difference_in_changes_between_members_as_percent_of_their_mean_size": 342.2}}}, {"quantity": "the threshold at 0 K of dissociative attachment, with the electron on what remains, in eV", "methods_and_checks": ["A threshold is the least energy that an electron has to bring for the parts at rest, with no barrier or resonance calculated, and a negative one means that the step gives out energy. Single points in PySCF, in a triple-zeta basis with diffuse functions (quadruple zeta for CCSD(T)), on ωB97X-D3(BJ) structures, with a shared spin–orbit shift and, unless the value is vertical, zero-point energy. A member may never have been made. Each ion has the lowest form that any start reached. Other isomers weren't searched for, and may lie lower. Thresholds of attachment aren't checked against measurements."], "members": [{"member": "e⁻ + CoCp(C2Me2)(CO) → CoCp(CO)⁻ + MeC≡CMe (L = C2Me2, 2-butyne)", "note": "The double hybrid lies 1.26 eV outside the other functionals' range for this value. Either side may be wrong, as where one determinant describes a species badly. In ωB97M-V, CoCp(CO)⁻ is a mixture of spins (⟨S²⟩ is 0.94, against 0.75 for a pure doublet), and no energy is corrected for that.", "ωB97M-V": -0.11, "PBE0-D3(BJ)": -0.01, "r²SCAN-D4": 0.25, "B2GP-PLYP-D3(BJ)": 1.5}, {"member": "e⁻ + CoCp(CO)(N2) → CoCp(CO)⁻ + N2 (L = N2, dinitrogen)", "note": "The double hybrid lies 1.04 eV outside the other functionals' range for this value. Either side may be wrong, as where one determinant describes a species badly. The triplet of CoCp(CO)(N2) lies too close to its singlet to be sure of its spin. Its own record has more doubts.", "ωB97M-V": -0.76, "PBE0-D3(BJ)": -0.58, "r²SCAN-D4": -0.3, "B2GP-PLYP-D3(BJ)": 0.74}, {"member": "e⁻ + CoCp(CO)(CNMe) → CoCp(CO)⁻ + CNMe (L = CNMe, methyl isocyanide)", "note": "The double hybrid lies 1.31 eV outside the other functionals' range for this value. Either side may be wrong, as where one determinant describes a species badly. In ωB97M-V, CoCp(CO)⁻ is a mixture of spins (⟨S²⟩ is 0.94, against 0.75 for a pure doublet), and no energy is corrected for that.", "ωB97M-V": 0.32, "PBE0-D3(BJ)": 0.54, "r²SCAN-D4": 0.82, "B2GP-PLYP-D3(BJ)": 2.14}, {"member": "e⁻ + CoCp(CO)(PH3) → CoCp(CO)⁻ + PH3 (L = PH3, phosphine)", "note": "The double hybrid lies 1.49 eV outside the other functionals' range for this value. Either side may be wrong, as where one determinant describes a species badly. In ωB97M-V, CoCp(CO)⁻ is a mixture of spins (⟨S²⟩ is 0.94, against 0.75 for a pure doublet), and no energy is corrected for that.", "ωB97M-V": -0.12, "PBE0-D3(BJ)": 0.01, "r²SCAN-D4": 0.23, "B2GP-PLYP-D3(BJ)": 1.72}, {"member": "e⁻ + CoCp(CO)(NH3) → CoCp(CO)⁻ + NH3 (L = NH3, ammine)", "note": "The methods disagree on the spin of CoCp(CO)(NH3): the singlet is lower in r²SCAN-D4 and B2GP-PLYP-D3(BJ), by up to 1.28 eV. The relaxed CoCp(CO)(NH3) is taken as the triplet in every method. In the reference determinant of B2GP-PLYP-D3(BJ), CoCp(CO)(NH3) is a mixture of spins (⟨S²⟩ is 2.51, against 2.00 for a pure triplet), which makes B2GP-PLYP-D3(BJ) less sure. Its own record has more doubts.", "ωB97M-V": -0.29, "PBE0-D3(BJ)": -0.29, "r²SCAN-D4": -0.53, "B2GP-PLYP-D3(BJ)": -0.51}, {"member": "e⁻ + CoCp(CO)(NMe3) → CoCp(CO)⁻ + NMe3 (L = NMe3, trimethylamine)", "note": "The methods disagree on the spin of CoCp(CO)(NMe3): the singlet is lower in r²SCAN-D4 and B2GP-PLYP-D3(BJ), by up to 1.24 eV. The relaxed CoCp(CO)(NMe3) is taken as the triplet in every method. In the reference determinant of B2GP-PLYP-D3(BJ), CoCp(CO)(NMe3) is a mixture of spins (⟨S²⟩ is 2.52, against 2.00 for a pure triplet), which makes B2GP-PLYP-D3(BJ) less sure. Its own record has more doubts.", "ωB97M-V": -0.17, "PBE0-D3(BJ)": -0.21, "r²SCAN-D4": -0.42, "B2GP-PLYP-D3(BJ)": -0.37}, {"member": "e⁻ + CoCp(CO)(py) → CoCp(CO)⁻ + pyridine (L = py, pyridine)", "note": "The methods disagree on the spin of CoCp(CO)(py): the singlet is lower in r²SCAN-D4 and B2GP-PLYP-D3(BJ), by up to 1.44 eV. The relaxed CoCp(CO)(py) is taken as the triplet in every method. In the reference determinant of B2GP-PLYP-D3(BJ), CoCp(CO)(py) is a mixture of spins (⟨S²⟩ is 2.53, against 2.00 for a pure triplet), which makes B2GP-PLYP-D3(BJ) less sure. Its own record has more doubts.", "ωB97M-V": -0.18, "PBE0-D3(BJ)": -0.19, "r²SCAN-D4": -0.4, "B2GP-PLYP-D3(BJ)": -0.4}, {"member": "e⁻ + CoCp(CO)(NCMe) → CoCp(CO)⁻ + MeCN (L = NCMe, acetonitrile)", "note": "The double hybrid lies 1.07 eV outside the other functionals' range for this value. Either side may be wrong, as where one determinant describes a species badly. The triplet of CoCp(CO)(NCMe) lies too close to its singlet to be sure of its spin. Its own record has more doubts.", "ωB97M-V": -0.47, "PBE0-D3(BJ)": -0.37, "r²SCAN-D4": -0.17, "B2GP-PLYP-D3(BJ)": 0.91}, {"member": "e⁻ + CoCp(CO)(OH2) → CoCp(CO)⁻ + H2O (L = OH2, aqua)", "note": "The methods disagree on the spin of CoCp(CO)(OH2): the singlet is lower in B2GP-PLYP-D3(BJ), by up to 0.37 eV. The relaxed CoCp(CO)(OH2) is taken as the triplet in every method. In the reference determinant of B2GP-PLYP-D3(BJ), CoCp(CO)(OH2) is a mixture of spins (⟨S²⟩ is 2.46, against 2.00 for a pure triplet), which makes B2GP-PLYP-D3(BJ) less sure. Its own record has more doubts.", "ωB97M-V": -0.52, "PBE0-D3(BJ)": -0.54, "r²SCAN-D4": -0.76, "B2GP-PLYP-D3(BJ)": -0.67}, {"member": "e⁻ + CoCp(CO)(thf) → CoCp(CO)⁻ + THF (L = thf, tetrahydrofuran)", "note": "The methods disagree on the spin of CoCp(CO)(thf): the singlet is lower in B2GP-PLYP-D3(BJ), by up to 0.58 eV. The relaxed CoCp(CO)(thf) is taken as the triplet in every method. In the reference determinant of B2GP-PLYP-D3(BJ), CoCp(CO)(thf) is a mixture of spins (⟨S²⟩ is 2.51, against 2.00 for a pure triplet), which makes B2GP-PLYP-D3(BJ) less sure. Its own record has more doubts.", "ωB97M-V": -0.33, "PBE0-D3(BJ)": -0.38, "r²SCAN-D4": -0.59, "B2GP-PLYP-D3(BJ)": -0.54}, {"member": "e⁻ + CoCp(CO)(SMe2) → CoCp(CO)⁻ + Me2S (L = SMe2, dimethyl sulfide)", "note": "The double hybrid lies 1.25 eV outside the other functionals' range for this value. Either side may be wrong, as where one determinant describes a species badly. The triplet of CoCp(CO)(SMe2) lies too close to its singlet to be sure of its spin. Its own record has more doubts.", "ωB97M-V": -0.24, "PBE0-D3(BJ)": -0.16, "r²SCAN-D4": 0.06, "B2GP-PLYP-D3(BJ)": 1.3}], "agreement": {"margin": 0.05, "all methods": {"on_each_member's_sign": {"agree": 6, "disagree": 5}, "on_each_pair's_order": {"agree": 38, "disagree": 11, "too_close_to_tell": 6}}, "PBE0-D3(BJ) against ωB97M-V": {"on_each_member's_sign": {"agree": 9, "disagree": 0, "too_close_to_tell": 2}, "on_each_pair's_order": {"agree": 45, "disagree": 0, "too_close_to_tell": 10}, "mean_difference": 0.0627, "mean_absolute_difference_as_percent_of_the_mean_size": 26.5, "mean_absolute_difference_in_changes_between_members_as_percent_of_their_mean_size": 35.2}, "r²SCAN-D4 against ωB97M-V": {"on_each_member's_sign": {"agree": 8, "disagree": 3}, "on_each_pair's_order": {"agree": 38, "disagree": 11, "too_close_to_tell": 6}, "mean_difference": 0.0964, "mean_absolute_difference_as_percent_of_the_mean_size": 99.1, "mean_absolute_difference_in_changes_between_members_as_percent_of_their_mean_size": 119.0}, "B2GP-PLYP-D3(BJ) against ωB97M-V": {"on_each_member's_sign": {"agree": 6, "disagree": 5}, "on_each_pair's_order": {"agree": 38, "disagree": 11, "too_close_to_tell": 6}, "mean_difference": 0.79, "mean_absolute_difference_as_percent_of_the_mean_size": 304.6, "mean_absolute_difference_in_changes_between_members_as_percent_of_their_mean_size": 341.0}}}]}